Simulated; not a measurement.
{"formula": "Na3Ba2SrBiSb2", "space_group": "Amm2", "property": "refractive index and optical absorption", "method": {"name": "r²SCAN with spin–orbit coupling, by independent particles, with the shift that would give HSE06's gap without the coupling, and without excitons, local fields or phonons", "program": "dft", "known_error": "In our tests it missed 15 measured gaps of compounds of Tl, Pb or Bi by 0.4 eV on average, mostly too low, and eight refractive indices were 4% too high."}, "notes": ["Each transition is smeared by 0.1 eV, which limits how well an onset is placed.", "The remaining notes are on the crystal's structure and ground state.", "Without spin–orbit coupling, the gap in r²SCAN+rVV10 of a compound of Pb, Bi or Po can be far wider than the real one, as it is in PbTe and Bi₂Te₃.", "With spin–orbit coupling a gap in r²SCAN+rVV10 is usually too narrow, so it needn't be nearer the real one than the gap without."], "caution": "Some of these results are doubtful; see the notes after them.", "values": {"refractive_index_at_long_wavelengths": 3.0, "electronic_permittivity": 8.98, "refractive_index_at_589_nm": 3.91, "refractive_index_at_589_nm_by_polarisation": {"along a": 3.5, "along b": 4.15, "along c": 4.03}, "birefringence_at_long_wavelengths": 0.02, "birefringence_at_589_nm": 0.651, "abbe_number": null, "onset_of_direct_absorption_at_1_per_μm_eV": 1.38, "onset_above_band_gap_eV": 0.3, "onset_of_direct_absorption_at_10_per_μm_eV": 1.89, "direct_absorption_at_589_nm_per_μm": 17, "efficiency_of_an_ideal_solar_cell_0.5_μm_thick_by_direct_absorption_percent": 25.4}, "structure": {"cell": {"a": 5.005, "b": 14.462, "c": 8.503}, "sites": [["Na", "2a", 0, 0, 0], ["Na", "4d", 0, 0.1212, 0.3671], ["Ba", "4e", 0.5, 0.2112, 0.0302], ["Sr", "2b", 0.5, 0, 0.6606], ["Bi", "2b", 0.5, 0, 0.251], ["Sb", "4d", 0, 0.1618, 0.7408]], "relaxed_in": "r²SCAN+rVV10", "starting_structure": "a calculated one from the Open Quantum Materials Database"}, "ground_state": {"method": "r²SCAN+rVV10", "program": "dft", "energy_above_hull_meV_per_atom": 2, "magnetic_order": "none"}, "notes_on_the_results": {"notes": ["Every transition is moved up by 0.12 eV, which without the coupling would make the least direct gap 1.35 eV, as in HSE06. The coupling narrows r²SCAN's least direct gap by 0.28 eV, to 0.96 eV, which the shift makes 1.08 eV. It narrows r²SCAN's band gap by 0.28 eV, and the same change turns the 1.35 eV in HSE06 into 1.08 eV.", "Direct absorption that is under 1 per μm, but can still matter in a thick piece, begins at the least direct gap of 1.08 eV.", "The polarisations' onsets lie close together: their spread, from where one reaches 1 per μm to where all do, is 0.04 eV.", "Up to 8 eV, the mean ε₂, smoothed by 0.1 eV, has a peak of 14 at 2.9 eV.", "Light of 589 nm lies above the direct gap, so the index there is the real part of a complex one, which we haven't tested and which can change fast with the wavelength. The mean index rises by 0.1423 from 656 to 486 nm, for an Abbe number of 20.4, which doesn't count, since the crystal absorbs at or near those wavelengths.", "Sunlight (AM1.5G) offers 44.6 mA/cm² above the band gap of 1.08 eV, of which a film 500 nm thick on a mirror, with no reflection at its front, absorbs 35.3. With only the radiative loss of a perfect absorber with that gap, a film's efficiency would be 25.4%.", "Without the coupling, by the same functional and shift, absorption would reach 1 per μm at 1.53 eV, which is 0.18 eV above its band gap of 1.35 eV; the spread between polarisations would be 0.20 eV; at 589 nm the absorption would be 12 per μm and the index 3.86; a film's efficiency would be 28.3%."]}, "run_times": {"this_property": ["r²SCAN single point, 2 runs (9 atoms): 10 s (32 k-points) and 24 s (120 k-points) on 4 vCPUs (Intel Xeon).", "r²SCAN single point with band energies, 2 runs (9 atoms, 32 k-points): 9 s (bands at 4 k-points) and 17 s (bands at 62 k-points) on 4 vCPUs.", "HSE06 single point with band energies (9 atoms, 60 k-points, bands at 3 k-points): 17 s on 16 vCPUs (AMD EPYC).", "r²SCAN+SOC single point with band energies (9 atoms, 32 k-points, with a search for the band edges over many further k-points): 17 s on 16 vCPUs (Intel Xeon).", "r²SCAN+SOC single point with independent-particle optics (9 atoms, 105 k-points, 2,835-point k-mesh for the optics, 238 bands): 11 min on 16 vCPUs (Intel Xeon).", "r²SCAN single point with independent-particle optics (9 atoms, 105 k-points, 2,835-point k-mesh for the optics, 119 bands): 1.9 min on 16 vCPUs (Intel Xeon).", "r²SCAN single point with independent-particle optics (9 atoms, 60 k-points, 119 bands, k·p interpolation between the k-points): 1.7 min on 4 vCPUs (Intel Xeon).", "Together these used 3.8 vCPU-hours."]}}